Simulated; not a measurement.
{"formula": "CuInTe2", "space_group": "I-42d", "property": "the elastic constants, and the bulk, shear and Young's moduli, in a hybrid", "method": {"name": "small strains in a hybrid, starting from the crystal as relaxed in B3LYP", "program": "dft", "run_in": "B3LYP", "as_run": ["The DFT code strained the relaxed crystal in B3LYP. Its stresses are corrected for a coarse k-mesh by runs of r²SCAN."], "in_general": "The crystal is strained slightly along each independent direction, in the hybrid that relaxed it and its own magnetic order. Each cell's atoms are relaxed on a coarse k-mesh, and r²SCAN's change of stress on a fine one corrects for that, except in a magnetic or correlated insulator, or where a strain nearly closes r²SCAN's gap. The moduli are Hill's means at 0 K. The DFT code relaxes the crystal and each strained cell's atoms, and gives the stresses. Our own scripts combine them and fit the constants."}, "notes": ["The DFT code strained the relaxed crystal in B3LYP. Its stresses are corrected for a coarse k-mesh by runs of r²SCAN."], "structure": {"cell": {"a": 6.368, "c": 12.767}, "sites": [["Cu", "4a", 0, 0, 0], ["In", "4b", 0, 0, 0.5], ["Te", "8d", 0.2247, 0.25, 0.125]], "relaxed_in": "B3LYP", "starting_structure": "a measured one from the Crystallography Open Database"}, "values": {"bulk_modulus_in_GPa": 39, "shear_modulus_in_GPa": 21, "Young's_modulus_in_GPa": 53}, "notes_on_the_results": {"notes": ["Elastic constants in GPa (atoms relaxed under strains of about 1%, x along a and y in the plane of a and b): C₁₁ = 56.5, C₁₂ = 30.1, C₁₃ = 30.2, C₃₃ = 57.1, C₄₄ = 28.3, C₆₆ = 28.3.", "A polycrystal, by Hill's mean: bulk modulus 39.0 GPa, shear modulus 20.9 GPa, Young's modulus 53.1 GPa, Poisson's ratio 0.27.", "Held at the hybrid's lattice and not its own, and with its atoms relaxed, r²SCAN gives a bulk modulus of 35.0 GPa and a shear modulus of 20.9 GPa."]}, "run_times": {"this_calculation": ["r²SCAN relaxation in a fixed cell for the elastic constants, 5 runs (8 atoms, 11×11×11 k-mesh): from 50 s (4 steps) to 3.4 min (5 steps) on 16 vCPUs (AMD EPYC), summing to 12 min.", "B3LYP relaxation in a fixed cell for the elastic constants, 4 runs (8 atoms, 32 k-points, 3 steps): 1.9 to 3.5 min each on 16 vCPUs (AMD EPYC), summing to 11 min.", "r²SCAN single point for the elastic constants, 4 runs (8 atoms, 32 k-points): 5 to 7 s each on 4 vCPUs (AMD EPYC), summing to 25 s.", "r²SCAN single point for the elastic constants, 4 runs (8 atoms, 11×11×11 k-mesh): 27 to 51 s each on 16 vCPUs (AMD EPYC), summing to 2.6 min.", "Together these used 6.8 vCPU-hours."]}}